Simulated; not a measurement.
{"formula": "Ag2NiMnO4", "space_group": "P2/m", "property": "phonon spectrum", "method": {"name": "harmonic phonons by finite displacements in r²SCAN+U", "program": "The DFT code for the forces and phonopy 4.13 for the interpolation, with our own scripts for the force constants and sums", "known_error": "In our tests of r²SCAN on magnetic insulators, mostly with a U, the highest optical frequency at Γ, without any longitudinal shift, was typically 1% from the measured one and at worst 35% (17 crystals), and the entropy, which lacks the spins' part, up to 22% too low (4)."}, "notes": ["The force constants are from frozen waves at 12 distinct wavevectors, on a superlattice that is at least 10 Å across.", "The LO–TO splitting is from Born charges and ε∞ found by perturbation theory with PBEsol+U, on the crystal as relaxed in PBEsol+U, with a U of 3.9 eV on Mn and 6.2 eV on Ni, so the longitudinal modes and the highest frequency are less sure than the rest.", "The optical frequencies at Γ are without the shift of the longitudinal modes.", "The sums over the modes are given whether or not the crystal survives to each temperature, and leave out anharmonicity, thermal expansion and the spins' part.", "An instability between the calculated wavevectors could be missed, as could a weak one to a uniform strain.", "The Debye temperature is that of a Debye spectrum with the same mean frequency, and can lie far from the usual one, which rests on the sound waves.", "The dispersion's lines are in the reciprocal axes of the conventional cell, and run from Γ up to the wave that doubles the primitive cell. A point with * is interpolated, which is least sure for the lowest branches, and can make a real mode imaginary. At ζ = 0 the longitudinal modes have their shift for that direction.", "Wavevectors q are in the reciprocal axes of the conventional cell.", "The remaining notes are on the crystal's structure and ground state.", "In our tests on oxides, the gap in r²SCAN with a U missed measured ones by 0.5 eV on average, and was about as often too wide as too narrow.", "r²SCAN+U can choose the wrong magnetic order, or give one to a crystal that really has none."], "caution": "The crystal's structure or ground state is in some doubt; see the notes after the results.", "structure": {"cell": {"a": 5.189, "b": 2.948, "c": 6.424, "beta": 106.51}, "sites": [["Ag", "1a", 0, 0, 0], ["Ag", "1e", 0.5, 0.5, 0], ["Ni", "1f", 0, 0.5, 0.5], ["Mn", "1g", 0.5, 0, 0.5], ["O", "2m", 0.1325, 0, 0.3378], ["O", "2n", 0.4094, 0.5, 0.6615]], "relaxed_in": "r²SCAN+U (U = 2.4 eV on Ni and 1.7 eV on Mn)", "starting_structure": "a calculated one, made by putting other elements into a structure from the Materials Project or the Crystallography Open Database and relaxing it with the learned potential PET-OMat"}, "values": {"has_imaginary_modes": false, "highest_frequency_cm-1": 667, "optical_frequencies_at_gamma_cm-1": [81, 84, 87, 123, 146, 215, 217, 315, 337, 351, 361, 435, 443, 455, 466, 477, 500, 546, 601, 614, 639], "highest_longitudinal_frequency_at_gamma_cm-1": 649, "frequencies_at_zone_boundary_cm-1": {"q = (0, 0, 1/2)": [33, 35, 58, 59, 83, 126, 152, 185, 188, 213, 250, 327, 374, 374, 426, 444, 447, 454, 473, 518, 575, 579, 646, 667], "q = (1/2, 0, 0)": [65, 71, 77, 89, 96, 114, 146, 154, 220, 226, 256, 297, 375, 378, 430, 443, 446, 450, 512, 560, 575, 579, 614, 641], "q = (1/2, 0, 1/2)": [70, 70, 92, 100, 125, 141, 143, 148, 205, 230, 243, 267, 377, 385, 422, 433, 446, 460, 504, 541, 570, 590, 602, 656], "q = (1/2, 1/2, 0)": [78, 91, 129, 132, 153, 159, 189, 211, 213, 258, 332, 351, 404, 420, 424, 433, 485, 486, 494, 494, 552, 570, 586, 600], "q = (1/2, 1/2, 1/2)": [79, 90, 126, 128, 137, 156, 203, 215, 216, 270, 336, 346, 399, 410, 436, 447, 463, 472, 490, 497, 536, 575, 588, 626], "q = (0, 1/2, 0)": [86, 98, 122, 126, 127, 140, 201, 239, 261, 282, 286, 370, 389, 417, 421, 444, 461, 476, 503, 510, 570, 572, 576, 577], "q = (0, 1/2, 1/2)": [88, 101, 120, 123, 150, 165, 187, 238, 251, 270, 291, 367, 389, 411, 426, 434, 468, 470, 505, 512, 533, 546, 602, 620]}, "dispersion_cm-1": {"(ζ, 0, 0)": {"ζ = 0": [0, 0, 0, 81, 86, 87, 123, 146, 215, 217, 315, 346, 351, 361, 435, 443, 455, 468, 500, 527, 546, 614, 622, 639], "ζ = 1/8*": [18, 25, 44, 81, 90, 99, 121, 143, 210, 219, 312, 337, 356, 363, 435, 443, 454, 463, 503, 532, 549, 613, 619, 639], "ζ = 1/4*": [39, 45, 70, 79, 103, 114, 130, 143, 196, 222, 305, 315, 365, 368, 433, 444, 452, 455, 508, 544, 554, 608, 614, 640], "ζ = 3/8*": [58, 60, 75, 86, 102, 122, 124, 175, 187, 226, 281, 300, 373, 374, 431, 444, 448, 450, 511, 557, 560, 594, 614, 641], "ζ = 1/2": [65, 71, 77, 89, 96, 114, 146, 154, 220, 226, 256, 297, 375, 378, 430, 443, 446, 450, 512, 560, 575, 579, 614, 641]}, "(0, ζ, 0)": {"ζ = 0": [0, 0, 0, 81, 84, 87, 123, 146, 215, 217, 315, 337, 351, 361, 443, 451, 466, 477, 500, 536, 546, 601, 614, 639], "ζ = 1/8*": [22, 41, 65, 90, 98, 122, 129, 148, 213, 241, 308, 327, 358, 376, 443, 456, 461, 474, 500, 538, 556, 595, 604, 633], "ζ = 1/4": [57, 65, 96, 107, 114, 145, 154, 205, 207, 295, 298, 314, 377, 389, 438, 453, 464, 468, 502, 530, 573, 581, 588, 617], "ζ = 3/8*": [77, 98, 107, 115, 121, 153, 196, 204, 262, 280, 299, 359, 378, 402, 427, 446, 465, 472, 498, 524, 572, 572, 576, 597], "ζ = 1/2": [86, 98, 122, 126, 127, 140, 201, 239, 261, 282, 286, 370, 389, 417, 421, 444, 461, 476, 503, 510, 570, 572, 576, 577]}, "(0, 0, ζ)": {"ζ = 0": [0, 0, 0, 81, 84, 87, 123, 146, 215, 217, 317, 337, 351, 361, 435, 443, 455, 466, 478, 500, 546, 610, 639, 648], "ζ = 1/8*": [10, 10, 54, 80, 81, 85, 124, 146, 215, 215, 310, 336, 355, 362, 433, 444, 454, 463, 477, 503, 550, 607, 640, 651], "ζ = 1/4*": [19, 19, 73, 74, 83, 104, 126, 148, 209, 214, 290, 332, 363, 367, 430, 445, 454, 456, 475, 509, 557, 599, 643, 658], "ζ = 3/8*": [28, 29, 63, 64, 83, 126, 146, 157, 201, 213, 265, 328, 371, 371, 427, 445, 450, 454, 473, 515, 566, 589, 645, 664], "ζ = 1/2": [33, 35, 58, 59, 83, 126, 152, 185, 188, 213, 250, 327, 374, 374, 426, 444, 447, 454, 473, 518, 575, 579, 646, 667]}}, "density_of_states": {"bin_width_cm-1": 40, "percent_of_modes": [0, 6, 11, 10, 5, 6, 5, 4, 2, 7, 6, 12, 5, 6, 8, 4, 1]}, "mean_frequency_cm-1": 335, "mean_frequency_by_element_cm-1": {"Ag": 127, "Ni": 237, "Mn": 329, "O": 465}, "debye_temperature_of_the_mean_frequency_K": 642, "widest_gap_cm-1": 0, "zero_point_energy_meV_per_atom": 62.2, "vibrational_free_energy_meV_per_atom": {"50 K": 62, "100 K": 60, "200 K": 50, "298 K": 32, "600 K": -60, "1000 K": -238}, "vibrational_entropy_J_per_K_mol_atoms": {"50 K": 1.8, "100 K": 5.9, "200 K": 14.1, "298 K": 21.1, "600 K": 36.3, "1000 K": 48.6}, "isochoric_heat_capacity_J_per_K_mol_atoms": {"50 K": 3.7, "100 K": 8.4, "200 K": 15.6, "298 K": 19.5, "600 K": 23.3, "1000 K": 24.3}, "isochoric_specific_heat_at_298_K_J_per_g_K": 0.397, "mean_on_site_force_constant_N_per_m": {"Ag": 143, "Ni": 226, "Mn": 412, "O": 217}, "rms_displacement_along_one_axis_at_298_K_Å": {"Ag": 0.089, "Ni": 0.071, "Mn": 0.063, "O": 0.076}, "rms_displacement_along_one_axis_at_0_K_Å": {"Ag": 0.039, "Ni": 0.038, "Mn": 0.035, "O": 0.052}, "rms_displacement_by_axis_at_298_K_Å": {"Ag": {"a": 0.097, "b": 0.094, "c": 0.075}, "Ni": {"a": 0.065, "b": 0.066, "c": 0.079}, "Mn": {"a": 0.062, "b": 0.059, "c": 0.068}, "O": {"a": 0.076, "b": 0.075, "c": 0.077}}}, "ground_state": {"method": "r²SCAN+U", "program": "dft", "energy_above_hull_meV_per_atom": 0, "magnetic_order": "antiferromagnetic"}, "notes_on_the_results": {"notes": ["The zone's boundary is listed only where a wave doubles the cell. The softest mode there has 34% of its kinetic energy on Ni, 34% on O and 31% on Mn, and moves the atoms mostly along b.", "The spectrum has no gap wider than 6 cm⁻¹.", "The forces are those of its calculated antiferromagnetic order at 0 K.", "The remaining notes are on the crystal's structure and ground state.", "In rougher runs, whose k-points may differ, another magnetic order lies only 2.1 meV per Ni or Mn atom above the one that is given, and has a gap in r²SCAN+U that is about 0.4 eV narrower."]}, "run_times": {"this_property": ["r²SCAN+U single point, 104 runs (spin-polarised): from 25 s (16 atoms, 288 k-points) to 12 min (64 atoms, 72 k-points) on 16 vCPUs (AMD EPYC), summing to 5.2 h.", "PBEsol+U single point, 12 runs (16 atoms, spin-polarised): from 10 s (30 k-points, light settings) to 19 s (48 k-points) on 4 vCPUs (AMD EPYC), summing to 2.9 min.", "PBEsol+U single point, 2 runs (16 atoms, spin-polarised): 14 s (192 k-points) and 15 s (240 k-points) on 16 vCPUs.", "PBEsol+U search for the lowest filling of the orbitals, 2 runs (16 atoms, spin-polarised, light settings): 8 s (18 k-points) and 9 s (15 k-points) on 4 vCPUs (AMD EPYC).", "PBEsol+U relaxation (16 atoms, 100 k-points, spin-polarised, 6 steps): 16 s on 16 vCPUs (AMD EPYC).", "PBEsol+U single point with band energies, 3 runs (16 atoms, 192 k-points, spin-polarised): from 16 s (bands at 15 k-points) to 33 s (bands at 194 k-points) on 16 vCPUs (AMD EPYC), summing to 67 s.", "PBEsol+U DFPT permittivity and Born charges with their ground state (16 atoms, 192 k-points, further k-points of its own for the field's response, spin-polarised): 2.4 min on 16 vCPUs (AMD EPYC).", "phonopy, phonon spectrum and thermal properties from given force constants (8 atoms): 3 s on 4 vCPUs (AMD EPYC).", "phonopy, phonon density of states from given force constants (8 atoms): 2 s on 4 vCPUs (AMD EPYC).", "phonopy, phonon dispersion from given force constants (8 atoms): 2 s on 4 vCPUs (AMD EPYC).", "Together these used 84 vCPU-hours."]}}